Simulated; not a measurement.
{"formula": "SrCd2O3", "space_group": "Immm", "property": "spin–orbit splittings at the band edges", "method": {"name": "r²SCAN with spin–orbit coupling", "program": "dft", "known_error": "In our tests on 11 semiconductors with no atom heavier than tellurium, r²SCAN's split-off energies were typically 5% under the measured ones (in Carrier and Wei, arXiv:cond-mat/0403409), while its gaps are usually too narrow, and its spin splittings have had only one test against measurement (Sakano et al., arXiv:1205.3005)."}, "notes": ["The bands, and so the gap, were made self-consistent with spin–orbit coupling, with no atom moved.", "The crystal has an inversion, which with time reversal keeps every level twofold, so no band's spins are split.", "Coordinates of k are in the reciprocal axes of the conventional cell.", "The remaining notes are on the crystal's structure and ground state.", "The gap of an oxide of Zn, Cd, In or tetravalent Sn in r²SCAN is often half the real one."], "values": {"r²SCAN_gap_without_the_coupling_eV": 1.2, "r²SCAN_gap_with_the_coupling_eV": 1.2, "valence_top_at": "zone-boundary point k = (0, 0, 1)", "conduction_bottom_at": "Γ", "valence_spin_splitting_meV": 0, "valence_spin_splitting_coefficient_α_eV_Å": 0, "conduction_spin_splitting_meV": 0, "conduction_spin_splitting_coefficient_α_eV_Å": 0}, "structure": {"cell": {"a": 3.423, "b": 4.931, "c": 10.151}, "sites": [["Sr", "2a", 0, 0, 0], ["Cd", "4i", 0, 0, 0.3316], ["O", "2d", 0.5, 0, 0.5], ["O", "4j", 0.5, 0, 0.1792]], "relaxed_in": "r²SCAN", "starting_structure": "a calculated one from the Alexandria database"}, "ground_state": {"method": "r²SCAN", "program": "dft", "energy_above_hull_meV_per_atom": 12, "magnetic_order": "none"}, "notes_on_the_results": {"notes": ["Without the coupling, neither edge is a threefold level that lies clear of the other bands, so no split-off energy is given."]}, "run_times": {"this_property": ["r²SCAN+SOC single point with band energies (6 atoms, 120 k-points, with a search for the band edges over many further k-points): 7 s on 16 vCPUs (Intel Xeon)."]}}